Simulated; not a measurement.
{"title": "Selective deposition: binding and first reactions of aniline on α-cristobalite SiO₂(101) with 4.9 NH₂ per nm²", "notation": "A star marks what is bound to the surface.", "series": [{"series": "Selective deposition: aniline on each surface", "what_changes": "the surface"}, {"series": "Selective deposition: each inhibitor on α-cristobalite SiO₂(101) with 4.9 NH₂ per nm²", "what_changes": "the inhibitor"}], "method": {"slab": "The slab was cut from the bulk crystal, with two sheets of tetrahedra. Its lowest layers are held at the bulk's places, and their cut bonds are capped with H. Its top was annealed with the learned potential PET-MAD-S 1.6, and r²SCAN+rVV10 then chose among several forms. For this record DFT relaxed all but the 40 held atoms of the slab's 120 (Si₃₂N₈H₂₄O₅₆), in a periodic cell of 12.86 by 12.86 Å at 99° (1.63 nm²) that is 30 Å high.", "dft": "Plane-wave PAW DFT, with a cutoff of 540 eV (around which the plane waves fade out), the Γ point alone, Gaussian smearing of 0.01 eV and a dipole correction. Each gas is one molecule in a box, at the same cutoff. Structures were converged on r²SCAN+rVV10's own forces, to 0.03 eV/Å unless a doubt says otherwise, by our optimiser, in which a learned potential only chooses the next point. Each energy is then a single point with a search for lower electronic states, magnetic ones included. The values in HSE06-D3(BJ), optB88-vdW, rev-vdW-DF2 and ωB97M-V are such single points on r²SCAN+rVV10's structures, and not those methods' own minima or saddles.", "search_for_poses": "Poses of the whole molecule were proposed by the learned potential PET-MAD-S 1.6.0 and another learned potential, from 240 starts and by brief heating. DFT relaxed 6 of the lowest. The bound state is the lowest that stayed whole, of those and of the reactions' own starts, and a lower one may exist.", "search_for_reactions": "The sorts of reaction were chosen by rule, from the molecule's groups and the face's sites. Each was searched with the potential PET-MAD (PET-MAD-S 1.6, learned from r²SCAN without spin), with D3(BJ) added, from many docked starts at a few sites of each kind and from the lowest poses, by climbing from half-made bonds and by driving them. A second search with a learned potential proposed further paths. DFT followed the likeliest paths of the likeliest sorts, going by their tops and by how firmly their products are held. A product is its own path's, and a lower one may lie at another site. A saddle has a negative curvature in DFT, and was followed down on both sides. No barrier was searched for between the gas, the bound state and a path's own start. A lower path, or another reaction altogether, may exist.", "warnings": "The optimiser's points go through the program's interface for dynamics, which can warn of a trajectory's energy whenever the search jumps to an unrelated structure. A real change of electronic state at a given structure shows against its single point, and is then listed as a doubt.", "states": "All of these are r²SCAN+rVV10's, unless a key names another method. An atom's number is its place in the cell, and a bonded neighbour is any atom within about 1.3 times the sum of the covalent radii, which at a saddle can be a mere contact. Energies count from the surface before the step, with any arriving gas far away. An imaginary wavenumber is from DFT's curvature along a direction that the optimiser's model gave, so its size is a lower limit. A slab's gap and edges are those of the whole thin slab at its k-points, surface states and underside included, so they aren't the material's own. Where a molecule has no bound empty level, its LUMO is a state of its box. The dipole is the whole cell's, and is positive where its positive end is on top. Lists of vibrations hold the other atoms still, and so can give a smaller imaginary one. Positions are those of the molecule and the atoms that hold it, with the vacuum along +z."}, "known_errors": ["This method's transition states missed our check against measurements: r²SCAN+rVV10 put 18 of 19, mostly of small molecules on silicon and metals, lower against the gas than experiments do, and was off by 0.38 eV on average (76% of their mean size, or 3.7 decades in a rate at 250 °C), and rev-vdW-DF2 by 0.30 eV (59%). A second check judged r²SCAN+rVV10's mean errors by pass marks that we fixed beforehand. Its measurements are mostly of small molecules, and its desorptions mostly of weakly bound ones, near 200 K. The 55 free-energy barriers to desorption from metals were 22% off, mostly too high, which passes, but is no better than guessing one value for all (rev-vdW-DF2 was 30% off, mostly too low, and misses). Without Au and Ag r²SCAN+rVV10's error is 32%, which would miss. The 31 on bare oxides and graphite were 18% off, which passes (rev-vdW-DF2 was 29% off, and misses). The 20 prefactors of desorption were 1.5 decades off, mostly too high, which only just passes, but is no better than guessing one value for all. The 16 free-energy barriers to a first reaction on metals were 26% off, mostly too low, which misses (rev-vdW-DF2 was 26% off, mostly too low, and misses). The 14 free-energy barriers to a layer's decomposition on metals were 51% off, mostly too high, which misses, and is no better than guessing one value for all (rev-vdW-DF2 was 50% off, and misses). The worst was four times too high, in a perfect layer that left its fragments no free site, and 3 more layers gave no value. The 10 chances that a precursor reacts at a collision were 4.2 decades off, too high in 8, which misses, and is no better than guessing one value for all (rev-vdW-DF2 was 4.0 decades off, too high in 8, and misses). About half of those references are our estimates from the dose that saturates a face, whereas the calculation is for its best site. The 12 chances that H₂ or CH₄ reacts at a collision with a metal were 1.6 decades off, too high in 12, which passes (rev-vdW-DF2 was 1.0 decades off, too high in 10, and passes). The 43 full layers' densities were 27% off, which misses. On metals the outcome was right for 42 of 43 molecules that react on heating, and 18 of 27 that leave whole, which misses. Another 5 of its slowest cases hadn't ended. No rate was checked for a precursor of Mo, Ru or Hf, on a native oxide, or for any precursor on a layer.", "In r²SCAN+rVV10, 39 bound states moved by 0.02 eV on average (1% of the binding), and by 0.2 eV at most. The tops of 34 fastest reactions moved by 0.11 eV (11% of the barrier): four were lower by 0.1 to 0.5 eV, and three were higher, the worst by 0.8 and 1.2 eV. Once a slower reaction's top fell by 0.5 eV, which made it the fastest. Both searches share their potentials and their rules for sites, so they can miss the same path.", "Outside the rates, energies are electronic ones, extrapolated to no smearing, with no zero-point, thermal or entropy terms and no spin–orbit coupling. They hold for this slab and coverage, and the slab's size wasn't varied for this case.", "The face is one ideal slab, without steps, defects or impurities other than any that its description names, and it carries one such molecule in each cell.", "These are calculated steps on ideal slabs, and no forecast of whether or where a film grows, even where the methods agree. A rule that we built on such steps called 22 of 50 published cases of selective deposition rightly (44%), where always saying “no selectivity” gets 25.", "The aminated cristobalite slab isn't in its lowest form. The values here count from the slab as it was prepared, unless they say otherwise. We didn't test whether a state has taken a lower form."], "doubts": ["Some of these results are doubtful; see the notes after them."], "binding": {"value": {"quantity": "adsorption energy, which is negative where it binds. With its sign turned it's the barrier to desorption, if none lies in the way of adsorption", "eV": {"r²SCAN+rVV10": -0.74, "HSE06-D3(BJ)": -0.78, "optB88-vdW": -0.82, "rev-vdW-DF2": -0.65, "ωB97M-V": -0.75}, "agreement": "The slab's 5 methods with dispersion agree on the sign, and span 0.17 eV, or 23% of r²SCAN+rVV10's value."}, "relaxed_poses_above_the_lowest_in_r²SCAN+rVV10_eV": "0.00, 0.00, 0.01, 0.01, 0.06, 0.06. These are the relaxations' own energies, before any search for a lower magnetic state.", "held_by": "1 hydrogen bond between its H and the face's O, 1 hydrogen bond between its N and the face's H and 1 hydrogen bond between its H and the face's N", "shortest_distances_Å": {"its H to the face's O": 2.18, "its N to the face's H": 2.35, "its H to the face's N": 2.37}, "states": {"the surface alone": {"bonded_neighbours_Å": {"O86": "Si62 1.62, Si82 1.62", "H118": "N110 1.01"}, "bader_charges_e": {"O86": -1.69, "H118": 0.39}, "gap_eV": {"r²SCAN+rVV10": 5.43, "HSE06-D3(BJ)": 6.09}, "band_edges_from_the_vacuum_eV": {"r²SCAN+rVV10": {"highest_filled": -5.94, "lowest_empty": -0.5}, "HSE06-D3(BJ)": {"highest_filled": -6.7, "lowest_empty": -0.61}}, "dipole_e_Å": 1.29}, "the free molecule": {"bonded_neighbours_Å": {"N121": "H128 1.01, H129 1.01, C122 1.39", "H128": "N121 1.01"}, "bader_charges_e": {"N121": -1.15, "H128": 0.39}, "homo_lumo_gap_eV": {"r²SCAN+rVV10": 4.29, "HSE06-D3(BJ)": 5.05}}, "the bound molecule": {"bonded_neighbours_Å": {"O86": "Si62 1.63, Si82 1.63", "H118": "N110 1.01", "N121": "H128 1.01, H129 1.01, C122 1.38", "H128": "N121 1.01"}, "bader_charges_e": {"O86": -1.69, "H118": 0.43, "N121": -1.2, "H128": 0.42, "sum over the atoms from the gas": 0.0}, "gap_eV": {"r²SCAN+rVV10": 4.1, "HSE06-D3(BJ)": 4.58}, "dipole_e_Å": 0.9}}, "vibrations": {"method": "r²SCAN+rVV10, harmonic, with imaginary wavenumbers written as negative", "moving_atoms": "C6H7NO", "zero_point_energy_less_the_reactants_eV": 0.04, "wavenumbers_per_cm": [3577, 3474, 3182, 3164, 3161, 3145, 3141, 1658, 1640, 1614, 1530, 1497, 1377, 1365, 1317, 1197, 1176, 1147, 1076, 1050, 1014, 985, 973, 969, 888, 840, 836, 764, 724, 713, 634, 548, 525, 516, 464, 419, 400, 317, 241, 98, 93, 71, 56, 33, 32]}, "positions_Å": "Si62 3.70 17.17 11.86; Si82 1.37 15.42 12.79; O86 2.71 16.36 12.85; N110 1.12 14.71 14.31; H118 1.83 14.72 15.03; N121 4.16 14.90 15.18; C122 4.72 15.91 15.94; C123 4.23 17.22 15.83; C124 4.77 18.24 16.60; C125 5.79 17.98 17.51; C126 6.26 16.68 17.64; C127 5.74 15.66 16.87; H128 3.88 15.18 14.25; H129 4.66 14.01 15.17; H130 3.44 17.43 15.11; H131 4.39 19.25 16.49; H132 6.20 18.78 18.12; H133 7.05 16.46 18.35; H134 6.13 14.65 16.96"}, "reactions": [{"sort": "condensation of its N–H with the face's N–H group", "equation": "NH₂* + aniline → NHPh* + NH₃", "reacting_bonds": {"where_the_path's_search_began": "in place of an NH₂ bonded to one Si, with the molecule's hydrogen going straight to the NH₂", "bonds_to_form": ["H128–N112", "Si84–N121"], "bonds_to_break": ["N121–H128"], "bonds_free_to_break_or_stay": ["Si84–N112"]}, "outcome": "Two saddles were found on the path.", "clusters": "A value “on a cluster” is the slab's in ωB97M-V, plus the named method's less ωB97M-V's on C6H12N2O3Si, which is cut from each structure around the reacting atoms, with H on its 3 cut bonds. A gas is its own cluster. Those runs are the DFT code's, all-electron and scalar-relativistic, with the functionals in x2c-TZVPPall with added diffuse functions, and with no counterpoise correction. CCSD(T) is on restricted Hartree–Fock orbitals, with a frozen core and frozen natural orbitals, in x2c-TZVPPall, and MP2 adds the step to x2c-QZVPPall with diffuse functions, without extrapolating. Whatever the cluster leaves out, such as most of a molecule's binding by dispersion, stays the hybrid's. As a test of the cut, the change from r²SCAN+rVV10 to ωB97M-V in the barrier differs by 0.01 eV between cluster and slab, or 1% of that value.", "values": [{"quantity": "barrier, from the bound molecule to the highest saddle", "eV": {"r²SCAN+rVV10": 1.55, "HSE06-D3(BJ)": 1.58, "optB88-vdW": 1.53, "rev-vdW-DF2": 1.49, "ωB97M-V": 1.72}, "agreement": "The slab's 5 methods with dispersion span 0.23 eV, or 15% of r²SCAN+rVV10's value."}, {"quantity": "energy of the highest saddle, from the reactants apart", "eV": {"r²SCAN+rVV10": 0.82, "CCSD(T) on a cluster": 0.99, "HSE06-D3(BJ)": 0.8, "optB88-vdW": 0.71, "rev-vdW-DF2": 0.83, "ωB97M-V": 0.97}, "agreement": "The slab's 5 methods with dispersion agree on the sign, and span 0.26 eV, or 32% of r²SCAN+rVV10's value."}, {"quantity": "reaction energy with all the products on the surface, from the reactants apart", "eV": {"r²SCAN+rVV10": -0.69, "CCSD(T) on a cluster": -0.72, "HSE06-D3(BJ)": -0.76, "optB88-vdW": -0.77, "rev-vdW-DF2": -0.6, "ωB97M-V": -0.69}, "agreement": "The slab's 5 methods with dispersion agree on the sign, and span 0.17 eV, or 25% of r²SCAN+rVV10's value."}, {"quantity": "reaction energy with the by-product in the gas, from the reactants apart", "eV": {"r²SCAN+rVV10": -0.25, "CCSD(T) on a cluster": -0.3, "HSE06-D3(BJ)": -0.32, "optB88-vdW": -0.31, "rev-vdW-DF2": -0.2, "ωB97M-V": -0.27}, "agreement": "The slab's 5 methods with dispersion agree on the sign, and span 0.12 eV, or 48% of r²SCAN+rVV10's value."}, {"quantity": "desorption energy of the by-product, which includes the surface's relaxation afterwards, with no barrier searched for", "eV": {"r²SCAN+rVV10": 0.44, "CCSD(T) on a cluster": 0.42, "HSE06-D3(BJ)": 0.44, "optB88-vdW": 0.46, "rev-vdW-DF2": 0.4, "ωB97M-V": 0.42}, "agreement": "The slab's 5 methods with dispersion agree on the sign, and span 0.06 eV, or 14% of r²SCAN+rVV10's value."}], "notes": ["Where two minima follow each other on the path, the saddle between them wasn't located. They can differ in conformation or in bonding."], "states": [{"state": "the path's start", "is": "a minimum", "energy_eV": -0.52, "lengths_Å": {"H128–N112": 2.09, "Si84–N121": 3.69, "N121–H128": 1.02, "Si84–N112": 1.71}, "bonded_neighbours_Å": {"Si84": "O79 1.62, O88 1.62, O60 1.63, N112 1.71", "N112": "H120 1.01, H116 1.02, Si84 1.71", "N121": "H129 1.01, H128 1.02, C122 1.37", "H128": "N121 1.02"}, "bader_charges_e": {"Si84": 3.32, "N112": -1.58, "N121": -1.23, "H128": 0.45, "sum over the atoms from the gas": -0.01}, "gap_eV": {"r²SCAN+rVV10": 3.88, "HSE06-D3(BJ)": 4.27}, "dipole_e_Å": 0.79}, {"state": "saddle 1", "is": "a saddle", "energy_eV": 0.82, "lengths_Å": {"H128–N112": 1.14, "Si84–N121": 2.43, "N121–H128": 1.49, "Si84–N112": 1.81}, "angles_deg": {"N121–H128–N112": 135, "Si84–N112–H128": 91, "H128–N121–Si84": 62, "N112–Si84–N121": 69}, "imaginary_wavenumber_per_cm": 721, "bonded_neighbours_Å": {"Si84": "O79 1.61, O88 1.62, O60 1.66, N112 1.81", "N112": "H120 1.02, H116 1.03, H128 1.14, Si84 1.81", "N121": "H129 1.02, C122 1.36", "H128": "N112 1.14"}, "bader_charges_e": {"Si84": 3.31, "N112": -1.51, "N121": -1.28, "H128": 0.52}, "gap_eV": {"r²SCAN+rVV10": 3.2, "HSE06-D3(BJ)": 3.56}, "dipole_e_Å": 0.74}, {"state": "intermediate 1", "is": "a minimum", "energy_eV": 0.12, "lengths_Å": {"H128–N112": 1.02, "Si84–N121": 1.86, "N121–H128": 2.41, "Si84–N112": 1.91}}, {"state": "intermediate 2", "is": "a minimum", "energy_eV": 0.22, "lengths_Å": {"H128–N112": 1.02, "Si84–N121": 1.78, "N121–H128": 2.57, "Si84–N112": 2.0}}, {"state": "saddle 2", "is": "a saddle", "energy_eV": 0.48, "lengths_Å": {"H128–N112": 1.01, "Si84–N121": 1.74, "N121–H128": 2.54, "Si84–N112": 2.68}, "angles_deg": {"N121–H128–N112": 82, "Si84–N112–H128": 99, "H128–N121–Si84": 87, "N112–Si84–N121": 69}, "imaginary_wavenumber_per_cm": 111, "bonded_neighbours_Å": {"Si84": "O88 1.62, O79 1.63, O60 1.63, N121 1.74", "N112": "H120 1.01, H128 1.01, H116 1.02", "N121": "H129 1.01, C122 1.38, Si84 1.74", "H128": "N112 1.01"}, "bader_charges_e": {"Si84": 3.32, "N112": -1.14, "N121": -1.55, "H128": 0.37}, "gap_eV": {"r²SCAN+rVV10": 3.93, "HSE06-D3(BJ)": 4.34}, "dipole_e_Å": 1.01}, {"state": "intermediate 3", "is": "a minimum", "energy_eV": -0.69, "lengths_Å": {"H128–N112": 1.01, "Si84–N121": 1.71, "N121–H128": 4.95, "Si84–N112": 5.59}, "bonded_neighbours_Å": {"Si84": "O79 1.61, O88 1.62, O60 1.62, N121 1.71", "N112": "H128 1.01, H116 1.02, H120 1.02", "N121": "H129 1.02, C122 1.39, Si84 1.71", "H128": "N112 1.01"}, "bader_charges_e": {"Si84": 3.33, "N112": -1.1, "N121": -1.63, "H128": 0.34}, "gap_eV": {"r²SCAN+rVV10": 4.16, "HSE06-D3(BJ)": 4.61}, "dipole_e_Å": 0.96}, {"state": "the path's end", "is": "a minimum", "energy_eV": -0.69, "lengths_Å": {"H128–N112": 1.01, "Si84–N121": 1.71, "N121–H128": 4.92, "Si84–N112": 5.63}, "bonded_neighbours_Å": {"Si84": "O79 1.61, O88 1.62, O60 1.62, N121 1.71", "N112": "H128 1.01, H116 1.02, H120 1.02", "N121": "H129 1.02, C122 1.39, Si84 1.71", "H128": "N112 1.01"}, "bader_charges_e": {"Si84": 3.33, "N112": -1.11, "N121": -1.63, "H128": 0.35}, "gap_eV": {"r²SCAN+rVV10": 4.17, "HSE06-D3(BJ)": 4.69}, "dipole_e_Å": 0.87}, {"state": "the surface after the step", "is": "a minimum", "lengths_Å": {"Si84–N121": 1.71}, "bonded_neighbours_Å": {"Si84": "O79 1.61, O88 1.62, O60 1.62, N121 1.71", "N121": "H129 1.02, C122 1.39, Si84 1.71"}, "bader_charges_e": {"Si84": 3.33, "N121": -1.62}, "gap_eV": {"r²SCAN+rVV10": 4.14, "HSE06-D3(BJ)": 4.68}, "band_edges_from_the_vacuum_eV": {"r²SCAN+rVV10": {"highest_filled": -5.04, "lowest_empty": -0.9}, "HSE06-D3(BJ)": {"highest_filled": -5.48, "lowest_empty": -0.8}}, "dipole_e_Å": 0.92}, {"state": "the leaving gas", "is": "a molecule of NH₃", "lengths_Å": {"H128–N112": 1.01}, "bonded_neighbours_Å": {"N112": "H128 1.01, H116 1.01, H120 1.01", "H128": "N112 1.01"}, "bader_charges_e": {"N112": -1.05, "H128": 0.35}, "homo_lumo_gap_eV": {"r²SCAN+rVV10": 6.23, "HSE06-D3(BJ)": 6.76}}], "vibrations_at_its_top": {"method": "r²SCAN+rVV10, harmonic, with imaginary wavenumbers written as negative", "moving_atoms": "C6H11N3OSi", "zero_point_energy_less_the_reactants_eV": -0.05, "wavenumbers_per_cm": [3588, 3472, 3447, 3349, 3192, 3177, 3163, 3146, 3132, 3123, 2053, 1677, 1627, 1599, 1586, 1520, 1503, 1485, 1383, 1361, 1330, 1226, 1192, 1168, 1089, 1083, 1043, 1006, 992, 978, 970, 959, 876, 874, 863, 823, 823, 759, 721, 707, 693, 671, 652, 639, 628, 562, 548, 523, 484, 459, 444, 424, 416, 335, 254, 243, 222, 209, 193, 140, 112, 79, 75, 55, 29, -723]}, "positions_Å": {"saddle 1": "O60 -0.11 4.79 11.67; O79 -1.62 6.77 12.37; Si84 -0.31 5.95 12.84; O88 1.11 6.72 12.82; N112 -0.76 4.85 14.21; H116 -1.79 4.72 14.16; H120 -0.34 3.92 14.25; N121 -0.61 7.19 14.91; C122 0.19 8.04 15.60; C123 1.58 7.80 15.73; C124 2.40 8.65 16.46; C125 1.88 9.78 17.11; C126 0.52 10.04 16.99; C127 -0.31 9.20 16.25; H128 -0.61 5.69 14.97; H129 -1.57 7.53 14.89; H130 2.00 6.94 15.23; H131 3.45 8.43 16.55; H132 2.52 10.42 17.69; H133 0.09 10.90 17.48; H134 -1.36 9.43 16.16", "the surface after the step": "O60 -0.08 4.76 11.69; O79 -1.60 6.77 12.38; Si84 -0.29 5.93 12.79; O88 1.01 6.89 12.84; N121 -0.62 5.32 14.35; C122 0.19 4.82 15.35; C123 1.58 5.03 15.36; C124 2.36 4.54 16.40; C125 1.79 3.80 17.44; C126 0.42 3.58 17.43; C127 -0.37 4.08 16.41; H129 -1.62 5.14 14.49; H130 2.04 5.59 14.56; H131 3.43 4.72 16.39; H132 2.41 3.42 18.24; H133 -0.04 3.01 18.23; H134 -1.44 3.90 16.41"}}, {"sort": "scission of its N–H bond", "equation": "aniline → NHPh* + H*, by N–H scission, opening one of the face's Si–O bonds", "reacting_bonds": {"where_the_path's_search_began": "with the molecule's H brought to an O atom bonded to two Si, and its N to a Si atom bonded to one N and three O, across the bond between those", "bonds_to_form": ["H129–O80", "N121–Si82"], "bonds_to_break": ["N121–H129", "O80–Si82"]}, "outcome": "One saddle was found on the path.", "values": [{"quantity": "barrier, from the bound molecule to the highest saddle", "eV": {"r²SCAN+rVV10": 2.2, "HSE06-D3(BJ)": 2.23, "optB88-vdW": 2.2, "rev-vdW-DF2": 2.12, "ωB97M-V": 2.28}, "agreement": "The slab's 5 methods with dispersion span 0.16 eV, or 7% of r²SCAN+rVV10's value."}, {"quantity": "energy of the highest saddle, from the reactants apart", "eV": {"r²SCAN+rVV10": 1.46, "HSE06-D3(BJ)": 1.45, "optB88-vdW": 1.38, "rev-vdW-DF2": 1.46, "ωB97M-V": 1.53}, "agreement": "The slab's 5 methods with dispersion agree on the sign, and span 0.15 eV, or 10% of r²SCAN+rVV10's value."}, {"quantity": "reaction energy with all the products on the surface, from the reactants apart", "eV": {"r²SCAN+rVV10": 0.76, "HSE06-D3(BJ)": 0.73, "optB88-vdW": 0.7, "rev-vdW-DF2": 0.83, "ωB97M-V": 0.78}, "agreement": "The slab's 5 methods with dispersion agree on the sign, and span 0.13 eV, or 17% of r²SCAN+rVV10's value."}], "states": [{"state": "the saddle", "is": "a saddle", "energy_eV": 1.46, "lengths_Å": {"H129–O80": 1.06, "N121–Si82": 1.91, "N121–H129": 1.48, "O80–Si82": 1.94}, "angles_deg": {"N121–H129–O80": 126, "Si82–O80–H129": 83, "H129–N121–Si82": 75, "O80–Si82–N121": 72}, "imaginary_wavenumber_per_cm": 168, "bonded_neighbours_Å": {"O80": "H129 1.06, Si56 1.65, Si82 1.94", "Si82": "O86 1.63, O58 1.68, O80 1.94, N110 1.73, N121 1.91", "N121": "H128 1.02, C122 1.40, Si82 1.91", "H129": "O80 1.06"}, "bader_charges_e": {"O80": -1.54, "Si82": 3.29, "N121": -1.45, "H129": 0.61, "sum over the atoms from the gas": -0.12}, "gap_eV": {"r²SCAN+rVV10": 4.24, "HSE06-D3(BJ)": 4.77}, "dipole_e_Å": 1.08}, {"state": "the path's end", "is": "a minimum", "energy_eV": 0.76, "lengths_Å": {"H129–O80": 0.98, "N121–Si82": 1.75, "N121–H129": 1.68, "O80–Si82": 3.08}, "bonded_neighbours_Å": {"O80": "H129 0.98, Si56 1.60", "Si82": "O86 1.62, O58 1.64, N110 1.69, N121 1.75", "N121": "H128 1.02, C122 1.40, Si82 1.75", "H129": "O80 0.98"}, "bader_charges_e": {"O80": -1.49, "Si82": 3.3, "N121": -1.58, "H129": 0.62, "sum over the atoms from the gas": -0.17}, "gap_eV": {"r²SCAN+rVV10": 4.26, "HSE06-D3(BJ)": 4.85}, "dipole_e_Å": 1.17}]}], "rates": {"about": "Rates are by transition-state theory, from each named method's energies on r²SCAN+rVV10's structures, with a value for each temperature. The spread is the range of the methods' logarithms. rev-vdW-DF2 and optB88-vdW are close kin, so their agreement shows little. Gases are ideal, with their translation, rigid rotation, symmetry number and spin. Calculated vibrations are r²SCAN+rVV10's harmonic ones, of the whole molecule and of the surface's light atoms that it engages. A small imaginary one counts as real, and any under 50 cm⁻¹ is raised to that. Estimated vibrations come from a rule of ours, which turns a gas's rigid motions into soft vibrations and is fitted to calculated ones, so their prefactors are only typical ones. On 919 calculated states, most of them outside that fit, it misses the free energy's thermal part by 12% on average (about 13-fold in a rate at 280 °C), and by far more with bulky ligands, so it's shifted to match a like calculated state where there is one. Every site is taken to cover 0.2 nm², to match the calculated one, to ignore its neighbours and to trap each molecule that strikes it while it's empty. Desorption follows from that by detailed balance. “At once” marks a constant over kT/h, about 10¹³ s⁻¹, where this theory fails and no spread is given. A reaction's rate is how fast an unreacted site is converted for good, if that were its only reaction. A product can fall back until its by-product leaves, or until a further step uses it up, which is assumed to take a second. Only the time that a site spends unreacted is counted, so a rate can exceed that step's. The rate includes the wait for a molecule, so it can't exceed the collisions, and methods that all reach that limit may still differ on the barrier. Tunnelling, other conformers and a weakly bound molecule's free gliding are left out, so the spread isn't the whole error. These are single steps on an ideal face, and not rates of growth.", "celsius": [150, 250, 350, 450], "gas_pressure_Pa": 10, "log10_collisions_with_a_site_per_second": [4.4, 4.4, 4.3, 4.3], "the_whole_molecule": {"vibrations": "calculated", "entropy_of_adsorption_J_per_mol_K_at_250_C_and_1_bar": -169, "desorption": {"log10_prefactor_per_second_at_250_C": 17.0, "arrhenius_activation_energy_eV_at_250_C": {"r²SCAN+rVV10": 0.62, "rev-vdW-DF2": 0.54, "optB88-vdW": 0.71, "HSE06-D3(BJ)": 0.66, "ωB97M-V": 0.64}, "log10_rate_constant_per_second": {"r²SCAN+rVV10": [9.5, 11.0, 11.9, 12.6], "rev-vdW-DF2": [10.5, 11.8, 12.6, "at once"], "optB88-vdW": [8.5, 10.2, 11.2, 12.0], "HSE06-D3(BJ)": [9.0, 10.6, 11.6, 12.3], "ωB97M-V": [9.4, 10.9, 11.8, 12.5], "spread": [2.0, 1.6, 1.4, null]}}, "log10_share_of_sites_taken_if_it_did_not_react": {"r²SCAN+rVV10": [-5.1, -6.6, -7.6, -8.3], "rev-vdW-DF2": [-6.1, -7.4, -8.3, -8.9], "optB88-vdW": [-4.1, -5.8, -6.9, -7.7], "HSE06-D3(BJ)": [-4.6, -6.2, -7.3, -8.0], "ωB97M-V": [-5.0, -6.5, -7.5, -8.2], "spread": [2.0, 1.6, 1.4, 1.2]}}, "reactions": [{"equation": "NH₂* + aniline → NHPh* + NH₃", "vibrations": "calculated", "over_its_transition_state_from_the_bound_molecule": {"log10_prefactor_per_second_at_250_C": 11.7, "arrhenius_activation_energy_eV_at_250_C": {"r²SCAN+rVV10": 1.44, "rev-vdW-DF2": 1.38, "optB88-vdW": 1.42, "HSE06-D3(BJ)": 1.47, "ωB97M-V": 1.61}, "log10_rate_constant_per_second": {"r²SCAN+rVV10": [-5.5, -2.2, 0.0, 1.6], "rev-vdW-DF2": [-4.7, -1.6, 0.5, 2.1], "optB88-vdW": [-5.3, -2.0, 0.2, 1.8], "HSE06-D3(BJ)": [-5.8, -2.5, -0.2, 1.4], "ωB97M-V": [-7.5, -3.8, -1.3, 0.5], "spread": [2.8, 2.2, 1.8, 1.6]}}, "log10_reverse_rate_constant_per_second": {"r²SCAN+rVV10": [-5.0, -1.8, 0.3, 1.9], "rev-vdW-DF2": [-4.2, -1.2, 0.9, 2.4], "optB88-vdW": [-4.7, -1.6, 0.5, 2.0], "HSE06-D3(BJ)": [-5.6, -2.3, -0.1, 1.5], "ωB97M-V": [-6.8, -3.3, -0.9, 0.8], "spread": [2.6, 2.1, 1.8, 1.6]}, "desorption_of_its_by_product": {"log10_prefactor_per_second_at_250_C": 15.1, "arrhenius_activation_energy_eV_at_250_C": {"r²SCAN+rVV10": 0.32, "rev-vdW-DF2": 0.28, "optB88-vdW": 0.34, "HSE06-D3(BJ)": 0.33, "ωB97M-V": 0.3}, "log10_rate_constant_per_second": {"r²SCAN+rVV10": [11.3, 12.0, 12.5, 12.8], "rev-vdW-DF2": [11.7, 12.4, 12.8, 13.1], "optB88-vdW": [11.0, 11.8, 12.3, 12.7], "HSE06-D3(BJ)": [11.2, 12.0, 12.5, 12.8], "ωB97M-V": [11.5, 12.2, 12.7, 13.0], "spread": [0.7, 0.6, 0.5, 0.4]}}, "log10_chance_that_a_colliding_molecule_reacts_before_it_leaves": {"r²SCAN+rVV10": [-15.1, -13.2, -11.9, -11.0], "rev-vdW-DF2": [-15.3, -13.4, -12.1, -11.1], "optB88-vdW": [-13.8, -12.2, -11.1, -10.2], "HSE06-D3(BJ)": [-14.9, -13.0, -11.8, -10.9], "ωB97M-V": [-16.9, -14.7, -13.2, -12.0], "spread": [3.1, 2.5, 2.1, 1.8]}, "log10_rate_per_site_per_second_if_it_were_the_only_reaction": {"r²SCAN+rVV10": [-10.6, -8.8, -7.6, -6.7], "rev-vdW-DF2": [-10.8, -9.0, -7.7, -6.8], "optB88-vdW": [-9.4, -7.8, -6.7, -5.9], "HSE06-D3(BJ)": [-10.4, -8.7, -7.5, -6.6], "ωB97M-V": [-12.5, -10.3, -8.8, -7.7], "spread": [3.1, 2.5, 2.1, 1.8]}}, {"equation": "aniline → NHPh* + H*, by N–H scission, opening one of the face's Si–O bonds", "note": "By r²SCAN+rVV10 at 150 °C its product mostly falls back, so its rate rests on the assumed further step, and would be higher if that is quicker.", "vibrations": "calculated and estimated", "over_its_transition_state_from_the_bound_molecule": {"log10_prefactor_per_second_at_250_C": 11.7, "log10_rate_constant_per_second": {"r²SCAN+rVV10": [-13.2, -8.4, -5.2, -2.9], "rev-vdW-DF2": [-12.2, -7.6, -4.5, -2.3], "optB88-vdW": [-13.3, -8.5, -5.3, -2.9], "HSE06-D3(BJ)": [-13.6, -8.7, -5.5, -3.1], "ωB97M-V": [-14.2, -9.3, -5.9, -3.5], "spread": [2.0, 1.7, 1.4, 1.2]}}, "log10_rate_per_site_per_second_if_it_were_the_only_reaction": {"r²SCAN+rVV10": [-22.5, -20.9, -19.9, -19.1], "rev-vdW-DF2": [-23.3, -21.6, -20.4, -19.5], "optB88-vdW": [-21.8, -20.4, -19.4, -18.7], "HSE06-D3(BJ)": [-22.2, -20.7, -19.7, -18.9], "ωB97M-V": [-22.7, -21.1, -20.0, -19.2], "spread": [1.5, 1.2, 1.0, 0.8]}}]}, "notes_on_the_results": {"doubts": ["Its top sheet keeps the crystal's tilts. In r²SCAN+rVV10 another pattern of tilts is lower, by 9 meV for each NH₂."]}, "run_times": ["placing of the adsorbate's starts, by geometry alone: 4 s on 4 vCPUs (Intel Xeon).", "relaxations with a learned potential, and not DFT, 2 runs (134 atoms): 1 to 53 s each on one shared H100.", "anneals by molecular dynamics, and relaxations with a learned potential, and not DFT, 3 runs (130 to 134 atoms): 26 to 54 s each on one shared H100.", "search for poses with the learned potential PET-MAD-S 1.6.0 and D3 (134 atoms): 2,036 s on 16 vCPUs (AMD EPYC).", "r²SCAN+rVV10 relaxation, with the learned potential PET-MAD choosing the steps, 12 runs (120 to 134 atoms): 47 to 431 s each on 16 vCPUs (AMD EPYC, Intel Xeon).", "r²SCAN+rVV10 single point, with a search for lower electronic states, 17 runs (120 to 134 atoms): 61 to 429 s each on 16 vCPUs (AMD EPYC, Intel Xeon).", "r²SCAN+rVV10 relaxation of a molecule in the DFT code, with the learned potential PET-MAD choosing the steps, 2 runs (4 to 14 atoms): 25 to 42 s each on 8 vCPUs (AMD EPYC, Intel Xeon).", "r²SCAN+rVV10 single point of a molecule in the DFT code, with a search for lower electronic states, 2 runs (4 to 14 atoms): 39 to 49 s each on 8 vCPUs (AMD EPYC, Intel Xeon).", "search for the step's paths with the learned potential PET-MAD and D3(BJ), 2 runs (134 atoms): 5,402 to 8,191 s each on 16 vCPUs (AMD EPYC).", "first guesses at the step's saddles with the learned potential PET-MAD and D3(BJ), 2 runs (134 atoms): 542 to 710 s each on 16 vCPUs (AMD EPYC).", "searches for saddles and their ends with a learned potential, and not DFT, 6 runs (134 atoms): 40 to 176 s each on one shared H100.", "turning groups about their bonds, with no energies, 2 runs: 3 to 4 s each on 4 vCPUs (AMD EPYC, Intel Xeon).", "checks of the proposed structures with the learned potential PET-MAD and D3(BJ), 2 runs (134 atoms): 224 to 335 s each on 8 vCPUs (Intel Xeon).", "r²SCAN+rVV10 search for saddles and their ends in the DFT code, with the learned potential PET-MAD choosing the steps, 2 runs (134 atoms): 1,219 to 2,107 s each on 32 vCPUs (AMD EPYC, Intel Xeon).", "r²SCAN+rVV10 search for saddles and their ends in the DFT code, with the learned potential PET-MAD choosing the steps (134 atoms): 6,980 s on 16 vCPUs (Intel Xeon).", "rev-vdW-DF2 single point of a molecule in the DFT code, with a search for lower electronic states, 2 runs (4 to 14 atoms): 12 to 20 s each on 8 vCPUs (AMD EPYC).", "optB88-vdW single point of a molecule in the DFT code, with a search for lower electronic states, 2 runs (4 to 14 atoms): 13 to 19 s each on 8 vCPUs (AMD EPYC).", "HSE06-D3(BJ) single point of a molecule in the DFT code, with a search for lower electronic states, 2 runs (4 to 14 atoms): 13 to 25 s each on 8 vCPUs (AMD EPYC).", "ωB97M-V single point of a molecule in the DFT code, with a search for lower electronic states, 2 runs (4 to 14 atoms): 40 to 59 s each on 8 vCPUs (AMD EPYC).", "rev-vdW-DF2 single point, with a search for lower electronic states, 2 runs (120 to 134 atoms): 40 to 168 s each on 16 vCPUs (AMD EPYC, Intel Xeon).", "optB88-vdW single point, with a search for lower electronic states, 2 runs (120 to 134 atoms): 50 to 131 s each on 16 vCPUs (AMD EPYC, Intel Xeon).", "HSE06-D3(BJ) single point, with a search for lower electronic states, 2 runs (120 to 134 atoms): 200 to 207 s each on 16 vCPUs (AMD EPYC).", "ωB97M-V single point, with a search for lower electronic states, 2 runs (120 to 134 atoms): 622 to 792 s each on 16 vCPUs (AMD EPYC, Intel Xeon).", "rev-vdW-DF2 single points on 6 structures in the DFT code, with a search for lower electronic states (134 atoms): 220 s on 16 vCPUs (AMD EPYC).", "optB88-vdW single points on 6 structures in the DFT code, with a search for lower electronic states (134 atoms): 446 s on 16 vCPUs (Intel Xeon).", "HSE06-D3(BJ) single points on 6 structures in the DFT code, with a search for lower electronic states (134 atoms): 1,441 s on 16 vCPUs (AMD EPYC).", "ωB97M-V single points on 6 structures in the DFT code, with a search for lower electronic states (134 atoms): 11,958 s on 16 vCPUs (Intel Xeon).", "rev-vdW-DF2 single points on 3 structures in the DFT code, with a search for lower electronic states (134 atoms): 138 s on 16 vCPUs (AMD EPYC).", "optB88-vdW single points on 3 structures in the DFT code, with a search for lower electronic states (134 atoms): 152 s on 16 vCPUs (AMD EPYC).", "HSE06-D3(BJ) single points on 3 structures in the DFT code, with a search for lower electronic states (134 atoms): 1,345 s on 16 vCPUs (Intel Xeon).", "ωB97M-V single points on 3 structures in the DFT code, with a search for lower electronic states (134 atoms): 3,448 s on 16 vCPUs (Intel Xeon).", "r²SCAN+rVV10 force constants by finite differences in the DFT code, 11 runs (120 to 134 atoms): 280 to 3,378 s each on 16 vCPUs (AMD EPYC, Intel Xeon).", "r²SCAN+rVV10 force constants by finite differences in the DFT code, 2 runs (4 to 14 atoms): 205 to 373 s each on 8 vCPUs (AMD EPYC, Intel Xeon).", "single points of a molecule or a capped cluster in HSE06-D3(BJ), ωB97M-V, r²SCAN+rVV10, in a triple-zeta basis, in the DFT code, 9 runs (4 to 24 atoms): 4 to 71 s each on 8 vCPUs (AMD EPYC, Intel Xeon).", "CCSD(T) of a molecule or a capped cluster in a triple-zeta basis, with MP2 in a quadruple-zeta one, in the DFT code, 2 runs (4 to 10 atoms): 11 to 60 s each on 8 vCPUs (AMD EPYC, Intel Xeon).", "CCSD(T) of a molecule or a capped cluster in a triple-zeta basis, with MP2 in a quadruple-zeta one, in the DFT code (14 atoms): 34 s on 16 vCPUs (AMD EPYC).", "CCSD(T) of a molecule or a capped cluster in a triple-zeta basis, with MP2 in a quadruple-zeta one, in the DFT code, 6 runs (20 to 24 atoms): 79 to 332 s each on 32 vCPUs (AMD EPYC, Intel Xeon)."]}